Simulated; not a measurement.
{"formula": "YCo2Si", "space_group": "Cmcm", "property": "magnetic ground state among collinear orders", "method": {"name": "r²SCAN", "program": "dft", "known_error": "On metals of V to Ni other than oxides and halides in our tests, it told rightly whether a magnet has a net moment or is an antiferromagnet in 82 of 96, made strong magnets' net moments 14% too large on average, and gave moments to 13 of 22 that have no magnetic order. Its competing phases and elements may have used any of our builds. Put on one zero, their energies agreed within 0.13 meV per atom in nine of ten, but about one magnetic run in fifty ended in another state."}, "notes": ["The moments are spins alone, and a site's is that within a sphere whose radius is about 0.4 of its atom's shortest bond.", "A label such as Co1 counts that element's sites, in the structure's order.", "r²SCAN puts the magnetic metals Cr, Fe and Co too low in energy beside many of their compounds, so one that has been made can seem unstable, most of all where that element is among its competing phases.", "Plain r²SCAN's moments in the antiferromagnetic metals that we tested were about right where the measured ones are large, but 1 to 2 μB too high where those are about 2 μB or less. Plain r²SCAN also gives moments, small or large, to many metals that have no magnetic order."], "caution": "Some of these results are doubtful; see the notes after them.", "structure": {"cell": {"a": 3.9, "b": 16.556, "c": 3.823}, "sites": [["Y", "4c", 0, 0.1019, 0.25], ["Co", "4c", 0, 0.4657, 0.25], ["Co", "4c", 0, 0.7505, 0.25], ["Si", "4c", 0, 0.3222, 0.25]], "relaxed_in": "r²SCAN", "starting_structure": "a calculated one from the Alexandria database"}, "values": {"magnetic_order": "antiferromagnetic", "kind_of_order_is_decided_in_this_method": true, "net_moment_μB_per_formula_unit": 0.0, "site_moments_μB": {"Co1": [1.39, -1.39], "Co2": [0.13, -0.13]}, "list_of_orders": [{"order": "the ground state's order (spins opposed in none of the Co1–Co1 pairs at 2.22 Å, all at 3.90 Å and half at 7.63 Å)", "energy_meV_per_magnetic_atom": -32}, {"order": "parallel spins", "energy_meV_per_magnetic_atom": 0}, {"order": "spins opposed in none of the Co1–Co1 pairs at 2.22 Å, none at 3.90 Å and all at 7.63 Å", "energy_meV_per_magnetic_atom": 9.6}, {"order": "spins opposed in half of the Co1–Co1 pairs at 2.22 Å, all at 3.90 Å and half at 7.63 Å (0.8 μB on Co)", "energy_meV_per_magnetic_atom": 122}]}, "ground_state": {"method": "r²SCAN", "program": "dft", "energy_above_hull_meV_per_atom": 21}, "notes_on_the_results": {"notes": ["By their coarse meshes of k-points, the list's energies can be several meV off.", "Learned potentials relaxed some other structures of this formula and put them higher, and DFT didn't calculate them, so one may still be lower.", "Spins are parallel out to 3.82 Å, and opposed in all of the Co1–Co1 pairs at 3.90 Å and in all at 4.49 Å. The spins form alternating (110) layers, 3.8 Å apart.", "This is the lowest state found from nine collinear starts. The list's distances and energies, per magnetic atom, are from rougher runs with fewer k-points, on the structure relaxed from parallel spins. With the two compared states relaxed and with the full k-points, this state lies 34 meV per magnetic atom below parallel spins. The list leaves out further states, from +125 up. The atoms that count as magnetic here are half of the Co."]}}